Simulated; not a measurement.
{"formula": "Ba(O2)5", "space_group": "P4/mcc", "property": "magnetic ground state among collinear orders", "method": {"name": "r²SCAN+rVV10", "program": "dft", "known_error": "On insulators without a U in our tests, it told rightly whether a magnet has a net moment or is an antiferromagnet in 124 of 135, missed measured ordered moments by 0.4 μB on average, and gave an order to 9 of 22 that really have none. Its competing phases and elements may have used one too. Put on one zero, their energies agreed within 0.13 meV per atom in nine of ten, but about one magnetic run in fifty ended in another state."}, "notes": ["The moments are spins alone, and a site's is that within a sphere whose radius is about 0.4 of its atom's shortest bond.", "A label such as O1 counts that element's sites, in the structure's order.", "Where the moments lie on non-metals, the gap in r²SCAN+rVV10 can be far narrower than a hybrid functional's."], "caution": "Some of these results are doubtful; see the notes after them.", "values": {"magnetic_order": "ferrimagnetic", "kind_of_order_is_decided_in_this_method": false, "net_moment_μB_per_formula_unit": 0.0, "site_moments_μB": {"O1": 0.54, "O2": -0.15}, "list_of_orders": [{"order": "parallel spins on O1", "energy_meV_per_magnetic_atom": 0}, {"order": "spins opposed in all of the O1–O1 pairs at 3.80 Å and none at 5.76 Å", "energy_meV_per_magnetic_atom": 0.4}, {"order": "spins opposed in none of the O1–O1 pairs at 3.80 Å and 1/4 at 5.76 Å", "energy_meV_per_magnetic_atom": 76}, {"order": "spins opposed in all of the O1–O1 pairs at 3.80 Å and half at 5.76 Å", "energy_meV_per_magnetic_atom": 134}]}, "structure": {"cell": {"a": 5.759, "c": 10.014}, "sites": [["Ba", "2a", 0, 0, 0.25], ["O", "4h", 0.5, 0.5, 0.0601], ["O", "16n", 0.0413, 0.3994, 0.1014]], "relaxed_in": "r²SCAN+rVV10", "starting_structure": "a calculated one from the Materials Project"}, "ground_state": {"method": "r²SCAN+rVV10", "program": "dft", "energy_above_hull_meV_per_atom": 168}, "notes_on_the_results": {"notes": ["By their coarse meshes of k-points, the list's energies can be several meV off.", "The magnetic order is undecided, since the lowest states are too close to rank with confidence. The values are for one of them. The sites' moments are cancelled by an opposed spin that is spread over the other atoms and between them.", "This is the lowest state found from eight collinear starts. The list's distances and energies, per magnetic atom, are from rougher runs with fewer k-points, on the structure relaxed from parallel spins. With the full k-points, and relaxed only where that promised a gain, the best other state whose large spins aren't parallel lies 0.4 meV per magnetic atom higher. The gap depends on the order: in r²SCAN+rVV10 and on the same k-points, another state, with opposed spins and no net moment, has a gap that is 0.15 eV wider. The list leaves out further states, from +137 up. The atoms that count as magnetic here are 1/5 of the O."]}}